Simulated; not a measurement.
{"material": "amorphous Si₆₆Al₁₄Ti₁₂B₈ oxide", "nominal_atomic_percent": {"Al": 4.84, "B": 2.77, "O": 65.4, "Si": 22.84, "Ti": 4.15}, "how_its_cells_were_made": "The learned potential PET-MAD-S 1.6 cooled 6 melts of about 101 atoms (starting temperature 4200 to 4500 K) at 120 K/ps, with its pressure corrected to DFT's, to 45% of their starting temperature, and then to 300 K in a few ps. VASP, in r²SCAN+rVV10 without spin, then relaxed each glass's atoms and volume at 0 K. Springs kept the hot anions from pairing. So fast a quench leaves more disorder than a real glass has, and the composition may really crystallise or unmix.", "cell": "Number 5 of 6. One cell's values scatter about the glass's.", "atoms_in_the_cell": {"Al": 5, "B": 3, "O": 66, "Si": 23, "Ti": 4}, "structure": {"method": "A learned potential's quench, last relaxed in r²SCAN+rVV10 by our DFT code.", "cubic_cell_side_angstrom": 11.161, "positions_angstrom": {"Al": [[2.54, 8.75, 9.65], [4.4, 7.95, 0.28], [3.06, 1.19, 4.38], [10.72, 1.93, 9.2], [10.76, 6.76, 6.3]], "B": [[2.77, 7.45, 2.48], [0.52, 0.23, 0.21], [5.69, 1.7, 3.4]], "O": [[6.93, 7.83, 8.92], [9.6, 1.21, 3.13], [9.12, 6.11, 6.13], [2.97, 3.19, 1.23], [1.39, 9.76, 8.84], [4.27, 1.16, 0.08], [5.13, 3.67, 0.02], [0.13, 0.05, 1.48], [6.15, 10.78, 1.6], [4.77, 1.36, 4.3], [10.84, 11.14, 5.51], [0.39, 3.02, 1.32], [2.05, 2.16, 3.39], [9.85, 2.6, 7.75], [1.56, 7.44, 10.1], [7.5, 1.53, 0.43], [8.14, 6.15, 3.63], [2.15, 8.69, 2.64], [4.58, 9.28, 3.22], [10.79, 0.22, 10.26], [0.29, 6.48, 7.92], [5.97, 10.18, 5.55], [0.05, 0.67, 7.94], [6.89, 1.43, 6.47], [1.81, 0.4, 11.01], [7.45, 10.23, 10.49], [0.93, 2.84, 9.74], [5.82, 6.09, 10.55], [7.29, 4.13, 7.69], [6.83, 10.41, 7.91], [8.78, 10.57, 1.44], [6.8, 5.06, 1.65], [7.69, 1.79, 9.0], [8.57, 9.98, 5.39], [6.56, 5.29, 5.55], [7.55, 4.03, 10.53], [2.25, 5.1, 9.3], [3.35, 7.09, 1.32], [2.81, 6.67, 3.61], [4.64, 0.72, 7.3], [8.96, 2.18, 5.44], [3.48, 9.61, 10.98], [4.94, 3.5, 6.77], [5.86, 8.29, 1.1], [7.14, 7.77, 5.56], [4.28, 7.8, 9.59], [7.02, 1.4, 3.66], [1.38, 3.74, 7.36], [10.71, 8.46, 5.83], [2.63, 10.68, 4.5], [9.72, 9.64, 8.64], [10.31, 9.78, 3.44], [11.07, 5.42, 10.38], [5.36, 2.35, 2.23], [1.38, 4.7, 2.84], [0.45, 2.73, 5.28], [3.35, 2.65, 8.62], [5.34, 5.92, 7.89], [8.34, 3.58, 3.33], [7.14, 9.12, 3.36], [9.64, 2.66, 10.49], [3.18, 11.06, 2.04], [0.55, 6.03, 5.03], [9.41, 4.97, 1.45], [2.87, 2.09, 6.04], [2.61, 4.5, 5.1]], "Si": [[7.82, 6.31, 5.23], [10.16, 9.72, 5.07], [11.12, 10.45, 8.82], [8.18, 4.97, 2.53], [3.07, 9.89, 3.19], [3.24, 11.13, 0.45], [1.78, 5.57, 4.15], [7.45, 11.08, 0.7], [6.31, 4.74, 0.15], [0.96, 6.17, 9.34], [1.71, 3.23, 2.25], [5.62, 6.9, 9.14], [8.45, 2.08, 3.87], [5.98, 4.75, 6.95], [7.18, 9.26, 4.97], [2.03, 3.58, 8.84], [8.0, 2.49, 10.4], [9.99, 10.97, 2.41], [4.42, 2.56, 0.94], [1.79, 3.38, 5.87], [4.06, 2.23, 7.23], [6.06, 0.09, 6.75], [5.93, 9.32, 2.33]], "Ti": [[7.85, 9.43, 8.95], [10.6, 1.59, 6.21], [10.53, 4.12, 0.32], [8.01, 2.54, 7.34]]}}, "density": {"method": "The volume that VASP's r²SCAN+rVV10 gave after the learned potential's quench.", "known_error": "It was 4% from the measured density (root mean square) in 45 oxide glasses and dense films.", "g_per_cm3": 2.46}, "thermal_conductivity": {"method": "Calculated by the harmonic theory of Allen and Feldman, in r²SCAN+rVV10 without spin, by our plane-wave PAW DFT code. That relaxed the cell's atoms again at its volume, to 0.003 eV/Å, and found its force constants by perturbation theory, at 500 eV and Γ. They were interpolated to 4×4×4 wavevectors, with the long-ranged forces of the Born charges. A mode's diffusivity sums its couplings to the others by the heat flux, and we gave that sum's delta function a Gaussian's standard deviation of 1.5 meV, which is four spacings of the lower half of the modes. The modes have Bose–Einstein statistics, and the structure is frozen at every temperature. Anharmonicity, the long free paths of sound waves, any electrons' heat and a film's interfaces are left out.", "known_error": "It usually reads low, and it failed its check on films. For about 55 bulk oxide glasses at room temperature, it gave a median 0.8 of the measured value, and 0.65 to 1.1 for eight in ten. About a quarter of those were measured as diffusivities, which we multiplied by our own heat capacities. For 19 oxide and nitride films the median was 0.8 too, but that range was 0.5 to 1.6, and it predicted the changes between one laboratory's films no better than assuming none. In–Zn and In–Ga–Zn oxides read 0.45 to 0.75, and no oxide of Hf or Zr could be checked. Other temperatures are nearly unchecked, and the cold values can be much lower still, as Si₃N₄'s was at 100 K.", "at_300_k_w_per_m_k": 0.869, "along_x_y_and_z_at_300_k_w_per_m_k": [0.832, 0.861, 0.916], "by_temperature_w_per_m_k": {"100 K": 0.436, "150 K": 0.604, "200 K": 0.721, "250 K": 0.805, "300 K": 0.869, "400 K": 0.958, "500 K": 1.01, "600 K": 1.05}}, "dielectric_response": {"method": "Perturbation theory in r²SCAN+rVV10 by our DFT code, on a shifted 2×2×2 mesh, with the ions' part from the harmonic modes at Γ. One soft mode can dominate that part in a cell.", "known_error": "These weren't themselves checked against measurements. In 356 oxide cells both constants were a median 2% above those of a method in VASP, whose static constant erred by about 25% against measured oxides. That one was 1.6 to 1.8 times too high for five of nine films with much La or Zr, and only 0.4 to 0.6 of the four highest measured constants, those of Nb₂O₅, SrTa₂O₆, LaLuO₃ and a bismuth borate.", "electronic_dielectric_constant": 2.47, "static_dielectric_constant": 5.2, "mean_born_charges_e": {"Al": 2.79, "B": 2.28, "O": -1.71, "Si": 3.36, "Ti": 3.73}}, "run_times": ["r²SCAN+rVV10 relaxation, perturbation theory with a field and Allen–Feldman sums in our DFT code (101 atoms): 456 s on 16 vCPUs (AMD EPYC)."]}